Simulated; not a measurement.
{"formula": "AuSbCl6", "space_group": "P-1", "property": "refractive index and optical absorption", "method": {"name": "r²SCAN+rVV10 by independent particles, moved to HSE06's gap, without excitons, local fields, phonons or spin–orbit coupling", "program": "dft", "known_error": "In our tests on 54 crystals with direct gaps over 1.2 eV, it missed the refractive index measured below the gap by 3% on average, while Abbe numbers were about a quarter too high, and absorption near the edge was often only half the measured."}, "notes": ["Local fields would lower the index and the absorption most for light polarised perpendicular to its chains. If p, d or f levels of Au and Sb form a band edge, spin–orbit coupling mixes them, which can brighten a weak or forbidden transition, though not one that parity forbids, and can shrink the spread between polarisations.", "The onsets share the error of HSE06's gap. In our tests on 31 oxides and halides of Zn, Cd, Ga, In, Ge, Sn or Sb, HSE06's gap was nearly always narrower than the measured one, by 0.55 eV on average.", "Coordinates of k are in the reciprocal axes of the conventional cell.", "The remaining notes are on the crystal's structure and ground state.", "In our tests on compounds of Rh, Ir, Pd, Pt or Au with oxygen or a halogen, the gap in r²SCAN+rVV10 was typically 30 to 50% narrower than HSE06's, which may itself be too wide."], "caution": "Some of these results are doubtful; see the notes after them.", "values": {"refractive_index_at_long_wavelengths": 2.19, "electronic_permittivity": 4.78, "refractive_index_at_589_nm": 2.99, "refractive_index_at_589_nm_by_polarisation": {"at 43° from c": 2.01, "at 53° from a": 2.2, "at 32° from b": 4.22}, "birefringence_at_long_wavelengths": 0.594, "birefringence_at_589_nm": 2.213, "abbe_number": null, "onset_of_direct_absorption_at_1_per_μm_eV": 2.13, "onset_above_band_gap_eV": 0.26, "onset_of_direct_absorption_at_10_per_μm_eV": 2.21, "direct_absorption_at_589_nm_per_μm": 0, "efficiency_of_an_ideal_solar_cell_0.5_μm_thick_by_direct_absorption_percent": 17.0}, "structure": {"cell": {"a": 6.38, "b": 6.746, "c": 6.187, "alpha": 69.42, "beta": 60.84, "gamma": 71.93}, "sites": [["Au", "1a", 0, 0, 0], ["Sb", "1e", 0.5, 0.5, 0], ["Cl", "2i", 0.1328, 0.7215, 0.2754], ["Cl", "2i", 0.2499, 0.2752, 0.0481], ["Cl", "2i", 0.4615, 0.7235, 0.6233]], "relaxed_in": "r²SCAN+rVV10", "starting_structure": "a calculated one from the Alexandria database"}, "ground_state": {"method": "r²SCAN+rVV10", "program": "dft", "energy_above_hull_meV_per_atom": 40, "magnetic_order": "none"}, "notes_on_the_results": {"notes": ["Every transition is moved up by 0.71 eV, which makes the least direct gap 2.13 eV, as in HSE06. The band gap in HSE06 is 1.88 eV, and without phonons nothing is absorbed between the two.", "The transition across r²SCAN+rVV10's least direct gap, at a point near k = (0.25, 0.16, −0.33), is weak: its Kane energy 2|p|²/m is 0.56 eV, as a mean over polarisations. No transition at that point up to 3.0 eV higher has a mean Kane energy of 1 eV. But absorption is strong just above that gap, so the transition across the least direct gap doesn't describe the edge.", "Some polarisation reaches 1 per μm at 2.13 eV, and at 2.96 eV all of them do, a spread of 0.82 eV. The first polarisation lies at 27° from b and the last at 47° from c, 85° apart.", "Up to 9 eV, the mean ε₂, smoothed by 0.1 eV, has peaks of 7.0 at 2.3 eV, 3.5 at 3.2 eV, 6.0 at 7.3 eV and 5.1 at 8.2 eV.", "The mean index doesn't rise from 656 nm to 486, where it is 2.55 and 1.39, so it has no Abbe number.", "Sunlight (AM1.5G) offers 17.6 mA/cm² above the band gap of 1.88 eV, of which a film 500 nm thick on a mirror, with no reflection at its front, absorbs 11.8 by direct transitions. With only the radiative loss of a perfect absorber with that gap, a film's efficiency would be 17.0%.", "Spin–orbit coupling, which is left out, narrows the least direct gap by 0.10 eV, and may move the onsets by as much. The absorption at 589 nm could then be much stronger."]}, "run_times": {"this_property": ["HSE06 single point with band energies (8 atoms, 80 k-points, bands at 7 k-points): 28 s on 16 vCPUs (Intel Xeon).", "r²SCAN+rVV10 single point with independent-particle optics (8 atoms, 90 k-points, 77 bands, k·p interpolation between the k-points): 53 s on 4 vCPUs (Intel Xeon).", "r²SCAN+rVV10 single point with independent-particle optics (8 atoms, 90 k-points, 1 k-point for the optics, 13 empty bands): 38 s on 4 vCPUs (Intel Xeon).", "Together these used 14 vCPU-minutes."]}}